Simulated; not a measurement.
{"formula": "Mg3In5", "space_group": "I4/mmm", "property": "Bader charges", "method": {"name": "r²SCAN, with Bader's analysis of the density", "program": "our DFT code", "known_error": "In our tests on over 100 crystals, our DFT code's and VASP's mean charges of an element differed by 0.01 e in the median, and by about 0.3 e at most, in perchlorates, where our DFT code's match a calculation with all the electrons."}, "notes": ["Sites are numbered by element in the order of the structure's list, and are given only where an element's atoms differ by 0.05 e or more.", "A Bader charge is not an oxidation state: in a salt it's usually smaller, and in an alloy it also counts how the atoms share the space.", "Our own script averages the atoms' charges, and gives any maximum of the density on a bond between two like atoms of a non-metal or metalloid to those atoms.", "Electrons between the atoms, as in an electride, count as an atom's unless the density has a maximum there."], "caution": "The crystal's structure or ground state is in some doubt; see the notes after the results.", "structure": {"cell": {"a": 6.528, "c": 8.835}, "sites": [["Mg", "2a", 0, 0, 0], ["Mg", "4c", 0, 0.5, 0], ["In", "2b", 0, 0, 0.5], ["In", "8f", 0.25, 0.25, 0.25]], "relaxed_in": "r²SCAN", "starting_structure": "a calculated one, made by putting other elements into a structure from the Materials Project or the Crystallography Open Database and relaxing it with the learned potential PET-OMat"}, "values": {"mean_charges_e": {"Mg": 1.41, "In": -0.85}, "charges_of_unlike_sites_e": {"In1": -0.39, "In2": -0.96}, "mean_basin_volumes_Å3": {"Mg": 8.5, "In": 32.5}}, "ground_state": {"method": "r²SCAN", "program": "our DFT code", "energy_above_hull_meV_per_atom": 17, "magnetic_order": "none"}, "notes_on_the_results": {"notes": ["The remaining notes are on the crystal's structure and ground state.", "Learned potentials relaxed some other structures of this formula and put them higher, and DFT didn't calculate them, so one may still be lower."]}, "run_times": {"this_property": ["Our DFT code, r²SCAN single point with Bader charges (8 atoms, 8×8×8 k-mesh): 18 s on 4 vCPUs (AMD EPYC)."]}}